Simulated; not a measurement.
{"formula": "Na2CrPa2Se6", "space_group": "P-1", "property": "band gap", "method": {"name": "HSE06, without phonons or spin–orbit coupling", "program": "dft", "known_error": "We have no test on such magnets, and in our tests on four magnetic dioxides of actinides HSE06 missed the measured gap by 0.3 eV on average."}, "notes": ["Whether the gap is direct is judged in the zone of the magnetic cell, which is twice as large as the crystal's primitive cell and folds its bands.", "HSE06 can open a false gap in a magnetic chalcogenide, pnictide or intermetallic compound of V, Cr, Fe, Co or Ni that is really a metal, or make a real gap far too wide: in one of our tests three times the measured one.", "Spin–orbit coupling, which is left out, splits a partly filled f shell, and may change this gap markedly.", "The remaining notes are on the crystal's structure and ground state.", "Few compounds of Pa have been made, so a missing competing phase is likelier than usual.", "A partly filled 5f shell has several states in r²SCAN, and a calculation can end in one that is up to 0.1 eV per atom above the lowest, with another gap and another ranking of the magnetic orders. An order of the 5f electrons can distort a crystal far more here than it really does: in our tests it strained a cubic one by 3.5%.", "r²SCAN puts the filled 5f levels of protactinium too high and the empty ones too low, so the real gap may be much wider than r²SCAN's.", "r²SCAN+rVV10 can choose the wrong magnetic order, or give one to a crystal that really has none.", "r²SCAN puts the magnetic metals Cr, Fe and Co too low in energy beside many of their compounds, so this crystal's energy above the hull may be too high."], "caution": "The crystal's structure or ground state is in some doubt; see the notes after the results.", "values": {"band_gap_eV": 1.97, "gap_type": "indirect, but nearly direct", "least_direct_gap_eV": 1.98, "band_gap_with_spin_orbit_eV": null}, "structure": {"cell": {"a": 7.008, "b": 7.04, "c": 7.256, "alpha": 71.66, "beta": 80.39, "gamma": 61.07}, "sites": [["Na", "2i", 0.3317, 0.8371, 0.4959], ["Cr", "1a", 0, 0, 0], ["Pa", "2i", 0.3344, 0.3356, 0.998], ["Se", "2i", 0.0012, 0.7643, 0.7816], ["Se", "2i", 0.3211, 0.0707, 0.7777], ["Se", "2i", 0.338, 0.5771, 0.2424]], "relaxed_in": "r²SCAN+rVV10", "starting_structure": "a calculated one from the Alexandria database"}, "ground_state": {"method": "r²SCAN+rVV10", "program": "dft", "energy_above_hull_meV_per_atom": 70, "band_gap_eV": 0.39, "band_gap_with_spin_orbit_eV": 0.26, "magnetic_order": "antiferromagnetic"}, "notes_on_the_results": {"notes": ["HSE06 with spin–orbit coupling isn't set up here for magnets. The change that the coupling makes in r²SCAN+rVV10 would leave a gap of 1.84 eV, but what it does to this partly filled shell there needn't hold in HSE06.", "The remaining notes are on the crystal's structure and ground state.", "The crystal's relaxation began in space group C2/m with 11 atoms in the primitive cell, and didn't keep that symmetry.", "The ground state's moments on protactinium are the spins alone, without the orbital moments that spin–orbit coupling brings. The real moments on protactinium, and their order, may be quite different, or they may vanish.", "Against the structure on which the magnetic orders were first compared, the lowest one's relaxation strains the crystal by up to 2.6% and shifts atoms by up to 0.13 Å.", "The ground state's band edges weren't searched for again with spin–orbit coupling, so its gap with that may be too wide."]}, "run_times": {"this_property": ["HSE06 single point with band energies, 2 runs (22 atoms, 12 k-points, bands at 6 k-points, spin-polarised): 20 to 36 min each on 16 vCPUs (AMD EPYC).", "PBEsol+U single point, with its SCF unconverged (22 atoms, 4 k-points, spin-polarised): 40 s on 4 vCPUs (AMD EPYC).", "PBEsol+U single point, 2 runs (22 atoms, 4 k-points, spin-polarised): 9 s to 2.4 min each on 4 vCPUs (AMD EPYC).", "PBEsol+U search for the lowest filling of the orbitals (22 atoms, 4 k-points, spin-polarised, light settings): 3.4 min on 4 vCPUs (AMD EPYC).", "Together these used 15 vCPU-hours."]}}